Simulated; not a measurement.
{"formula": "BaHfSe3", "space_group": "C222_1", "property": "Bader charges", "method": {"name": "r²SCAN+rVV10, with Bader's analysis of the density", "program": "our DFT code", "known_error": "In our tests on over 100 crystals, our DFT code's and VASP's mean charges of an element differed by 0.01 e in the median, and by about 0.3 e at most, in perchlorates, where our DFT code's match a calculation with all the electrons."}, "notes": ["A Bader charge is not an oxidation state: in a salt it's usually smaller, and in an alloy it also counts how the atoms share the space.", "Our own script averages the atoms' charges, and gives any maximum of the density on a bond between two like atoms of a non-metal or metalloid to those atoms.", "Electrons between the atoms, as in an electride, count as an atom's unless the density has a maximum there.", "The values leave out spin–orbit coupling."], "caution": "The crystal's structure or ground state is in some doubt; see the notes after the results.", "values": {"mean_charges_e": {"Ba": 1.55, "Hf": 2.02, "Se": -1.19}, "mean_basin_volumes_Å3": {"Ba": 28.8, "Hf": 12.8, "Se": 32.8}}, "structure": {"cell": {"a": 7.151, "b": 12.384, "c": 6.319}, "sites": [["Ba", "4b", 0, 0.1671, 0.25], ["Hf", "4a", 0.5109, 0, 0], ["Se", "4b", 0, 0.6721, 0.25], ["Se", "8c", 0.2415, 0.0861, 0.7553]], "relaxed_in": "r²SCAN+rVV10", "starting_structure": "a calculated one from the Alexandria database"}, "ground_state": {"method": "r²SCAN+rVV10", "program": "our DFT code", "energy_above_hull_meV_per_atom": 61, "magnetic_order": "none"}, "notes_on_the_results": {"notes": ["The remaining notes are on the crystal's structure and ground state.", "The crystal lies 61 meV per atom above another structure of this formula, one from our own calculations in space group Pnma.", "The ground state's bands, in r²SCAN+rVV10, touch or overlap only slightly, and that functional can close a real gap."]}, "run_times": {"this_property": ["Our DFT code, r²SCAN+rVV10 single point with Bader charges (10 atoms, 336 k-points): 30 s on 16 vCPUs (Intel Xeon)."]}}